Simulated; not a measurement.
{"subject": "3C-SiC with As on 6.25% of the C sites (3.0×10²¹ cm⁻³)", "series": ["Dopants on 6.25% of the C sites of 3C-SiC (3.0×10²¹ cm⁻³)", "As on C in 3C-SiC"], "host": {"name": "3C-SiC", "space_group": "F-43m", "conventional_vectors_ang": {"a": [4.357, 0.0, 0.0], "b": [0.0, 0.0, 4.357], "c": [0.0, -4.357, 0.0]}, "about": "Its lattice was relaxed beforehand in our DFT code, with r²SCAN.", "conduction_edge_at": "X", "valence_edge_at": "Γ"}, "cell": {"about": "One neutral dopant in a periodic cell with the undoped lattice, so the dopants form an ordered array, all of them substitutional, with no pairs, clusters or compensating defects. It doesn't show whether so much can be dissolved, or how much of it would be active in a real sample. In particular, one neutral dopant can't form a negative DX centre by taking another's electron.", "formula": "Si16C15As", "nearest_dopants_apart_ang": 7.5, "vectors_ang": [[-4.357, 4.357, 4.357], [4.357, -4.357, 4.357], [4.357, 4.357, -4.357]]}, "structure": {"method": "r²SCAN in VASP 6.6.1 (our patched build), on a k-mesh of 4×4×4, shifted off Γ, with our own optimiser. PBEsol first relaxed 6 starts with no symmetry in a cell of 64 atoms: the dopant on its site, with its neighbours moved out or in, with a bond broken in either of two ways, and shaken. r²SCAN then relaxed the lowest few there, each with the symmetry that it nearly had, and the best once more with no symmetry and a bond stretched. The lowest, and up to three others that might be lower at this concentration, were then relaxed in this cell. A form with less symmetry is taken only if it's lower by about 0.03 eV. In r²SCAN, a dopant whose valence differs from the replaced atom's began with a moment, and unless one is given lost it, or was lower without it. A hybrid's own relaxation, which wasn't run, might trap a carrier that this leaves free. On a k-mesh of 6×6×6, shifted off Γ, the best form's forces were large, so it was relaxed again there.", "site": "C site, beside 4 Si", "point_group": "-43m", "keeps_the_site's_symmetry": true, "dopant's_move_ang": 0.0, "bonds_ang": ["Si 2.198", "Si 2.198", "Si 2.198", "Si 2.198"], "the_replaced_atom's_bonds_ang": ["Si 1.887", "Si 1.887", "Si 1.887", "Si 1.887"], "atoms_near_the_dopant_ang": ["As 0.000 0.000 0.000", "Si -1.269 1.269 1.269", "Si -1.269 -1.269 -1.269", "Si 1.269 1.269 -1.269", "Si 1.269 -1.269 1.269", "C -0.002 -2.217 2.217", "C -0.002 2.217 -2.217", "C -2.217 -0.002 2.217", "C 2.217 2.217 0.002", "C 2.217 0.002 2.217", "C -2.217 2.217 -0.002", "C 0.002 2.217 2.217", "C 0.002 -2.217 -2.217", "C 2.217 -0.002 -2.217", "C 2.217 -2.217 -0.002", "C -2.217 0.002 -2.217", "C -2.217 -2.217 0.002", "Si -1.069 -1.069 3.271", "Si 3.270 1.069 1.069", "Si -1.069 3.271 -1.069", "Si 1.069 -3.270 -1.069", "Si 1.069 3.270 1.069", "Si 1.069 1.069 3.270", "Si 1.069 -1.069 -3.270", "Si -1.069 -3.270 1.069", "Si 3.270 -1.069 -1.069", "Si -1.069 1.069 -3.270", "Si -3.271 1.069 -1.069", "Si -3.271 -1.069 1.069"]}, "lattice_strain": {"method": "r²SCAN in VASP 6.6.1 (our patched build): the doped cell's stress, less the undoped cell's and corrected for the plane waves' cutoff and the forces left on its atoms, over the host's stiffness. This is the strain that would free the cell, to first order, averaged over the dopant's orientations. It includes the free carriers' own effect. The bands below are at the undoped lattice, and the gap's further change is the undoped host's under this strain, in r²SCAN.", "known_error": "Against measured lattices, for 17 dopants in Si, Ge, diamond, GaAs, GaSb and two oxides, the median error in the strain over the dopants' density was 0.25 Å³, or 9%, with every sign right, which passed our check. In those oxides, Nb's in SrTiO₃ was 1% too large, and Sn's in In₂O₃ 37% too small. It has no layered host.", "mean_linear_strain_percent": 1.515, "linear_strain_over_the_dopants'_density_ang3": 5.01, "gap's_further_change_eV": 0.03}, "bands": {"method": "Each method is a self-consistent run in VASP 6.6.1 (our patched build) on the structure above, with a Gaussian smearing of 0.08 eV and no spin–orbit coupling. Our own script unfolds its orbitals by projecting them on the host's Bloch states. A doped cell's band edge is where most of the weight of the host's edge state has gone, so the dopant's own states may lie in the gap beyond it. Where the dopant splits degenerate states, an edge or valley is the mean of those that fold onto one k-point of the cell. Changes are from the same cell with no dopant, and an edge's own shift is against the mean potential at the cores of the host's atoms beyond the dopant's neighbours. A share on an atom is that of the weight within all the atoms' spheres. Carriers count as free where over half of their orbital (or 35%, if that gives a whole number of them) lies on the host's few states nearest the edge, or nearly all on its nearest dozen, and the edge itself holds some. Two filled orbitals that share one such state evenly count as one. The plane waves reach 430 eV, with the PAW files As_GW, C_GW and Si_GW. The undoped host's Fermi surface for that many carriers comes from fine k-meshes of its primitive cell, in the same method, at 0 K, and gives the rigid bands' values. The unfolded band's shift and slope at 2 pairs of k-points then give the values with the dopant, and those with the same carriers in a uniform background in its place. Those points lie away from the array's Bragg planes, on HSE06's surface for the nearest of 0.5, 1, 2 or 3 carriers in the cell. An ordered array also slows an orbital just by mixing in the host's states that it folds nearby, as a random alloy wouldn't. So the slope is divided by that which the same mixture of up to 14 of the nearest would have in the rigid bands. The Fermi level and the edges keep the array's repulsion between those states, except among nearly level ones, whose mean is taken. The optical mass is ne²/ε₀ωp², with ωp unscreened, so a measured plasma edge lies lower by about √ε∞. It has no enhancement by phonons. None of these functionals has the carriers' dynamical screening, which narrows a real doped crystal's gap, and only the hybrid has part of their exchange. The array folds host states near the conduction edge onto each other, and the dopant's self-consistent potential mixes them. The scattering potential is the root-mean-square matrix element between those that first become nearly level, about 0.00 eV from the edge and 1.44 Å⁻¹ apart, times the cell's volume. Where a second band is nearly level at the same wavevector, the mean includes the element with it too, which may be zero by symmetry. In the Born approximation the rate of scattering between them goes as its square. It isn't a mobility, and says nothing of scattering between other states. It's left out where the dopant mixes them strongly with further levels.", "known_error": "The masses missed our check against measured plasma energies: for 10 pairs of host and dopant, HSE06's median error was 32%, and the meta-GGAs' 19 to 34%. In HSE06, Mo in In₂O₃ got no mass, and counts as a miss. P in Ge was within 1%, Sn in In₂O₃ about 10% too light, C in GaAs 45% too heavy, and Nb in SrTiO₃ 65% too light. Two labs' masses for Al in ZnO themselves differ by a factor of 1.8. The rise of the absorption edge, or of the Fermi level over the valence edge, missed our check: for 10 donors in oxides and GaN, HSE06's was always above the measured one, by a median of 0.24 eV, or 82%, and the meta-GGAs' by 0.23 to 0.29 eV. It had the right order in 39 of the 41 pairs of one lab's samples that differ by over 0.05 eV. The gap's narrowing by carriers missed our check: for Si in β-Ga₂O₃ and Zn in GaAs, HSE06 gave only about 12% of that inferred from measurements, and the meta-GGAs about 5%. In our tests on F in ZnO and Al in Si, a cutoff of 620 eV with finer grids moved the meta-GGAs' change of gap, Fermi level and mass by at most 1%. For Al in 54 atoms of Si, a finer k-mesh moved HSE06's by 3%, 1% and under 1%. The array's shape matters. For 147 dopants in two shapes of cell, scaled to one concentration, r²SCAN's change of gap differed by a median of 0.012 eV (28% of it), and for one in ten by over 0.04 eV, or more than its own size. Between two shapes of cell, for 120 donors and acceptors in r²SCAN, the dopant's effect on the Fermi level differed by a median of 0.006 eV (2% of its depth), and for one in ten by over 0.04 eV (9%). Its effect on the mass differed by under 4% of the mass for nine in ten.", "HSE06, a screened hybrid": {"k_mesh": "3×3×3, through Γ", "spin": "It was run without spin.", "outcome": "Each dopant gives 1 free electron to the host's conduction band, or 3.0×10²¹ cm⁻³.", "undoped_gap_eV": 2.223, "gap_change_eV": -0.433, "conduction_edge": {"shift_eV": -0.283, "weight_kept_percent": 98, "on_the_dopant_percent": 4.2, "split_between": [{"shift_eV": -0.934, "weight_percent": 32}, {"shift_eV": 0.033, "weight_percent": 66}]}, "valence_edge": {"shift_eV": 0.15, "weight_kept_percent": 83, "on_the_dopant_percent": 14.0, "split_between": [{"shift_eV": -0.968, "weight_percent": 14}, {"shift_eV": 0.15, "weight_percent": 83}]}, "free_electrons": {"undoped_in_a_uniform_background": {"gap_change_eV": -0.108, "optical_mass_in_electron_masses": 0.391, "unscreened_plasma_energy_eV": 3.26}, "undoped_with_rigid_bands": {"optical_mass_in_electron_masses": 0.402, "unscreened_plasma_energy_eV": 3.22, "states_at_the_fermi_level_per_eV_cm3": 5.4e+21}}, "band_at_the_fermi_surface": {"slope_over_the_undoped_band's": 1.06, "at_each_pair_of_k_points": [1.05, 1.07], "with_only_the_seven_nearest_put_down_to_the_array": 1.06, "with_the_array's_own_slowing": 1.1, "weight_kept_percent": 81, "on_the_dopant_percent": 5.1, "mostly_in_its_shell": "s", "on_the_replaced_atom_when_undoped_percent": 1.5}, "scattering_potential_for_electrons_eV_ang3": 110.0, "notes": ["The dopant's effect on the Fermi level's depth is uncertain. Against the uniform background it's -0.17 eV by the sampled k-points, but -0.42 eV by the two cells' own k-meshes, of a depth of 0.85 eV."]}, "r²SCAN, a meta-GGA": {"k_mesh": "6×6×6, shifted off Γ", "spin": "It was run without spin.", "outcome": "Each dopant gives 1 free electron to the host's conduction band, or 3.0×10²¹ cm⁻³.", "undoped_gap_eV": 1.72, "gap_change_eV": -0.335, "conduction_edge": {"shift_eV": -0.2, "weight_kept_percent": 98, "on_the_dopant_percent": 4.0, "split_between": [{"shift_eV": -0.776, "weight_percent": 32}, {"shift_eV": 0.08, "weight_percent": 66}]}, "valence_edge": {"shift_eV": 0.136, "weight_kept_percent": 84, "on_the_dopant_percent": 14.0, "split_between": [{"shift_eV": -0.948, "weight_percent": 13}, {"shift_eV": 0.136, "weight_percent": 84}]}, "free_electrons": {"undoped_in_a_uniform_background": {"gap_change_eV": -0.027, "optical_mass_in_electron_masses": 0.411, "unscreened_plasma_energy_eV": 3.18}, "undoped_with_rigid_bands": {"optical_mass_in_electron_masses": 0.412, "unscreened_plasma_energy_eV": 3.18, "states_at_the_fermi_level_per_eV_cm3": 5.6e+21}, "rigid_bands'_change_with_spin_orbit_coupling": {"fermi_level's_depth_eV": 0.0, "optical_mass_percent": 0}}, "band_at_the_fermi_surface": {"slope_over_the_undoped_band's": 1.02, "at_each_pair_of_k_points": [1.01, 1.03], "with_only_the_seven_nearest_put_down_to_the_array": 1.02, "with_the_array's_own_slowing": 1.06, "weight_kept_percent": 82, "on_the_dopant_percent": 4.9, "mostly_in_its_shell": "s", "on_the_replaced_atom_when_undoped_percent": 1.5}, "scattering_potential_for_electrons_eV_ang3": 94.0, "notes": ["The dopant's effect on the Fermi level's depth is uncertain. Against the uniform background it's -0.15 eV by the sampled k-points, but -0.04 eV by the two cells' own k-meshes, of a depth of 0.81 eV."]}, "TASK, a meta-GGA made for band gaps": {"k_mesh": "6×6×6, shifted off Γ", "spin": "It was run without spin.", "outcome": "Each dopant gives 1 free electron to the host's conduction band, or 3.0×10²¹ cm⁻³.", "undoped_gap_eV": 1.99, "gap_change_eV": -0.408, "conduction_edge": {"shift_eV": -0.255, "weight_kept_percent": 98, "on_the_dopant_percent": 4.2, "split_between": [{"shift_eV": -0.927, "weight_percent": 32}, {"shift_eV": 0.071, "weight_percent": 66}]}, "valence_edge": {"shift_eV": 0.153, "weight_kept_percent": 84, "on_the_dopant_percent": 14.0, "split_between": [{"shift_eV": -0.99, "weight_percent": 13}, {"shift_eV": 0.153, "weight_percent": 84}]}, "free_electrons": {"undoped_in_a_uniform_background": {"gap_change_eV": -0.087, "optical_mass_in_electron_masses": 0.381, "unscreened_plasma_energy_eV": 3.31}, "undoped_with_rigid_bands": {"optical_mass_in_electron_masses": 0.385, "unscreened_plasma_energy_eV": 3.29, "states_at_the_fermi_level_per_eV_cm3": 5.2e+21}}, "band_at_the_fermi_surface": {"slope_over_the_undoped_band's": 1.03, "at_each_pair_of_k_points": [1.01, 1.04], "with_only_the_seven_nearest_put_down_to_the_array": 1.03, "with_the_array's_own_slowing": 1.07, "weight_kept_percent": 79, "on_the_dopant_percent": 4.9, "mostly_in_its_shell": "s", "on_the_replaced_atom_when_undoped_percent": 1.6}, "scattering_potential_for_electrons_eV_ang3": 110.0, "notes": ["The dopant's effect on the Fermi level's depth is uncertain. Against the uniform background it's -0.19 eV by the sampled k-points, but -0.05 eV by the two cells' own k-meshes, of a depth of 0.85 eV."]}, "LAK, a meta-GGA made for gaps and bonding": {"k_mesh": "6×6×6, shifted off Γ", "spin": "It was run without spin.", "outcome": "Each dopant gives 1 free electron to the host's conduction band, or 3.0×10²¹ cm⁻³.", "undoped_gap_eV": 2.134, "gap_change_eV": -0.439, "conduction_edge": {"shift_eV": -0.286, "weight_kept_percent": 98, "on_the_dopant_percent": 4.1, "split_between": [{"shift_eV": -0.979, "weight_percent": 32}, {"shift_eV": 0.049, "weight_percent": 66}]}, "valence_edge": {"shift_eV": 0.153, "weight_kept_percent": 84, "on_the_dopant_percent": 14.0, "split_between": [{"shift_eV": -0.951, "weight_percent": 13}, {"shift_eV": 0.153, "weight_percent": 84}]}, "free_electrons": {"undoped_in_a_uniform_background": {"gap_change_eV": -0.103, "optical_mass_in_electron_masses": 0.413, "unscreened_plasma_energy_eV": 3.18}, "undoped_with_rigid_bands": {"optical_mass_in_electron_masses": 0.418, "unscreened_plasma_energy_eV": 3.16, "states_at_the_fermi_level_per_eV_cm3": 5.6e+21}}, "band_at_the_fermi_surface": {"slope_over_the_undoped_band's": 1.05, "at_each_pair_of_k_points": [1.03, 1.06], "with_only_the_seven_nearest_put_down_to_the_array": 1.04, "with_the_array's_own_slowing": 1.1, "weight_kept_percent": 76, "on_the_dopant_percent": 5.1, "mostly_in_its_shell": "s", "on_the_replaced_atom_when_undoped_percent": 1.4}, "scattering_potential_for_electrons_eV_ang3": 110.0, "notes": ["The dopant's effect on the Fermi level's depth is uncertain. Against the uniform background it's -0.21 eV by the sampled k-points, but -0.09 eV by the two cells' own k-meshes, of a depth of 0.74 eV."]}}, "run_times": ["PBEsol relaxation of a doped cell in VASP, 6 runs (64 atoms): 141 to 250 s each on 8 vCPUs (AMD EPYC).", "r²SCAN relaxation of a doped cell in VASP (64 atoms): 536 s on 16 vCPUs (AMD EPYC).", "r²SCAN relaxation of a doped cell in VASP (64 atoms): 2,481 s on 32 vCPUs (AMD EPYC).", "r²SCAN relaxation of a doped cell in VASP, 2 runs (32 atoms): 253 to 341 s each on 8 vCPUs (AMD EPYC, Intel Xeon).", "r²SCAN bands of the doped cell in VASP, 2 runs (32 atoms): 244 to 257 s each on 8 vCPUs (AMD EPYC).", "r²SCAN stress of the doped cell in VASP, 2 runs (32 atoms): 277 to 304 s each on 8 vCPUs (AMD EPYC, Intel Xeon).", "r²SCAN stress of the undoped cell in VASP (32 atoms): 257 s on 8 vCPUs (AMD EPYC).", "r²SCAN bands of the undoped cell in VASP (32 atoms): 164 s on 16 vCPUs (AMD EPYC).", "r²SCAN bands of the undoped cell with carriers in a uniform background in VASP (32 atoms): 321 s on 8 vCPUs (AMD EPYC).", "TASK bands of the doped cell in VASP (32 atoms): 245 s on 8 vCPUs (Intel Xeon).", "TASK bands of the undoped cell in VASP (32 atoms): 177 s on 16 vCPUs (AMD EPYC).", "TASK bands of the undoped cell with carriers in a uniform background in VASP (32 atoms): 172 s on 8 vCPUs (AMD EPYC).", "LAK bands of the doped cell in VASP (32 atoms): 258 s on 8 vCPUs (AMD EPYC).", "LAK bands of the undoped cell in VASP (32 atoms): 144 s on 16 vCPUs (AMD EPYC).", "LAK bands of the undoped cell with carriers in a uniform background in VASP (32 atoms): 347 s on 8 vCPUs (AMD EPYC).", "HSE06 bands of the doped cell in VASP (32 atoms): 562 s on 32 vCPUs (AMD EPYC).", "HSE06 bands of the undoped cell in VASP (32 atoms): 540 s on 32 vCPUs (Intel Xeon).", "HSE06 bands of the undoped cell with carriers in a uniform background in VASP (32 atoms): 483 s on 32 vCPUs (AMD EPYC)."]}